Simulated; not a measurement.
{"formula": "CaNi4Sn", "space_group": "F-43m", "property": "orbital make-up of the electronic states", "method": {"name": "r²SCAN, with Löwdin's projections of the states", "program": "our DFT code", "known_error": "In our tests on 61 crystals, our DFT code and VASP agreed within 0.05 eV on a centre and 1 point on a share nine times in ten, but another choice of orbitals often changes a share by 10 to 60% of itself, and typically moves a centre by 0.1 eV, or by 0.3 for an early metal's d and 0.7 for a metal's p."}, "notes": ["Our DFT code projects the states on free atoms' orbitals, made orthogonal by Löwdin's method, and our own script averages over energy, so counts and shares are approximate.", "A shell's centre is the mean energy of the middle 80% of its filled states, over all its element's atoms, and its marks are the means around their 10% and 90% points. Its count includes its share of the bonds, so a formally empty shell has one too.", "Energies are from the Fermi level, and states are counted down to −12 eV, or −17 for Sn 5s and Sn 5p. A shell may have gaps between its marks, so its centre is a mean and needn't be a level. Weight in a distant band can pull a mark far out, and the centre too.", "Densities of states are of both spins, and are converged to about 5%, except beside narrow peaks and in dips. Those at the Fermi level are averaged over about 0.1 eV, so beside a steep edge they take in its tail.", "The rest of the states lies in shells that aren't named, such as most elements' outer s, or in no orbital, as between the atoms. Most metals' empty p shells aren't projected on, so their neighbours' counts and shares take in part of that weight.", "The empty d shell of Ca is projected on for the shares, and not for the counts.", "The d shell of Ca is wide enough to take in part of the neighbours' states, so its weight at the Fermi level can be too high.", "These states are calculated without spin–orbit coupling, which would split Sn 5p."], "values": {"filled_shells": {"Ni 3d": {"electrons_per_atom": 8.9, "centre_eV": -1.75, "lower_mark_eV": -3.3, "upper_mark_eV": -0.6}, "Sn 5s": {"electrons_per_atom": 1.6, "centre_eV": -8.15, "lower_mark_eV": -9.4, "upper_mark_eV": -2.9}, "Sn 5p": {"electrons_per_atom": 3.1, "centre_eV": -3.86, "lower_mark_eV": -5.9, "upper_mark_eV": -1.5}}, "states_at_the_fermi_level_per_eV_per_atom": 0.81, "mean_states_per_eV_per_atom_in_ranges_from_the_fermi_level": {"−1.5 to 0 eV": 1.86, "−0.3 to 0 eV": 0.79, "0 to 0.3 eV": 0.75, "0 to 1.5 eV": 0.45}, "shares_at_the_fermi_level_percent": {"Ni 3d": 73, "Sn 5p": 9, "Ca 3d": 3, "Sn 5s": 1, "the rest": 13}, "states_at_the_fermi_level_per_eV_per_atom_of_its_element": {"Ca 3d": 0.16, "Ni 3d": 0.88, "Sn 5s": 0.062, "Sn 5p": 0.45}}, "structure": {"cell": {"a": 6.976}, "sites": [["Ca", "4a", 0, 0, 0], ["Ni", "16e", 0.6239, 0.6239, 0.6239], ["Sn", "4c", 0.25, 0.25, 0.25]], "relaxed_in": "r²SCAN", "starting_structure": "a calculated one from the Alexandria database"}, "ground_state": {"method": "r²SCAN", "program": "our DFT code", "energy_above_hull_meV_per_atom": 97, "magnetic_order": "none"}, "notes_on_the_results": {"notes": ["Within 1.5 eV of the Fermi level the density of states, per eV and atom and averaged over about 0.1 eV, is highest (3.47) at −0.95 eV. It stays above half of that from −1.18 to −0.53 eV. Within 1.5 eV of the Fermi level it is lowest (0.013) at +1.20 eV."]}, "run_times": {"this_property": ["Our DFT code, r²SCAN single point with density of states, 2 runs (6 atoms, 9×9×9 k-mesh, 16×16×16 k-mesh for the density of states): 28 to 36 s each on 4 vCPUs (AMD EPYC).", "Of these, the runs added for the analysis of the shells (methods run: r²SCAN) used 1.9 vCPU-minutes.", "Of these, the runs added for the analysis of the Fermi level (methods run: r²SCAN) used 2.4 vCPU-minutes.", "A calculation may also rest on runs that weren't added for it."]}}